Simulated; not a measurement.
{"formula": "Mg2TiO4", "space_group": "P4_122", "property": "effective masses", "method": {"name": "r²SCAN without spin–orbit coupling or phonons, as the bare bands' conductivity masses, averaged over each edge's carriers at 300 K", "program": "The DFT code and BoltzTraP2 26.3.1"}, "notes": ["A carrier's mass is the harmonic mean over directions.", "The distance to the next band is the least at one k-point, among the states within 0.1 eV of the edge.", "The remaining notes are on the crystal's structure and ground state.", "In a wide-gap oxide of Ti, V, Nb, Ta, Mo or W, the gap in r²SCAN is typically 0 to 15% below the measured edge of absorption, by our tests."], "caution": "Some of these results are doubtful; see the notes after them.", "structure": {"cell": {"a": 5.978, "c": 8.395}, "sites": [["Mg", "4a", 0, 0.2484, 0], ["Mg", "4c", 0.2521, 0.2521, 0.375], ["Ti", "4b", 0.5, 0.2365, 0], ["O", "8d", 0.0265, 0.2627, 0.7523], ["O", "8d", 0.2607, 0.4831, 0.9834]], "relaxed_in": "r²SCAN", "starting_structure": "a calculated one from the Materials Cloud three-dimensional crystals database, as copied in the data set Massive Atomic Diversity"}, "values": {"electron_mass_mₑ": 5.4, "electron_masses_by_direction_mₑ": {"in the ab plane": 11, "along c": 2.7}, "electron_density_of_states_mass_mₑ": 6.1, "effective_density_of_conduction_states_at_300_K_per_cm3": 3.8e+20, "conduction_bottom_at": "Γ", "distance_to_the_next_conduction_band_eV": 0.02, "hole_mass_mₑ": 4.8, "hole_masses_by_direction_mₑ": {"in the ab plane": 4.9, "along c": 4.7}, "hole_density_of_states_mass_mₑ": 11, "effective_density_of_valence_states_at_300_K_per_cm3": 8.9e+20, "valence_top_at": "Γ", "distance_to_the_next_valence_band_eV": 0.0}, "ground_state": {"method": "r²SCAN", "program": "dft", "energy_above_hull_meV_per_atom": 5, "magnetic_order": "none"}, "notes_on_the_results": {"on_the_method": {"known_error": "We have no test on bands as narrow as its electrons' and holes', whose masses depend strongly on the functional, and whose real carriers often hop as small polarons."}}, "run_times": {"this_property": ["r²SCAN single point with band energies, 5 runs (28 atoms, 36 k-points): from 10 s (bands at 30 k-points) to 2.0 min (bands at 320 k-points) on 16 vCPUs, summing to 5.7 min.", "r²SCAN single point with band energies (28 atoms, 36 k-points, bands at 8 k-points): 17 s on 4 vCPUs (AMD EPYC).", "BoltzTraP2, band interpolation and Boltzmann transport (28 atoms, 17 bands, 428 irreducible k-points): 24 s on 4 vCPUs (AMD EPYC).", "Together these used 94 vCPU-minutes."]}}